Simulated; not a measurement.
{"formula": "Zn2GaV3O11", "space_group": "P-1", "property": "refractive index and optical absorption", "method": {"name": "r²SCAN by independent particles, moved to HSE06's gap, without excitons, local fields, phonons or spin–orbit coupling", "program": "dft", "known_error": "In our tests on 54 crystals with direct gaps over 1.2 eV, it missed the refractive index measured below the gap by 3% on average, while Abbe numbers were about a quarter too high, and absorption near the edge was often only half the measured."}, "notes": ["The onsets share the error of HSE06's gap. In our tests on 35 oxides of early transition metals to which it gave over 4 eV, HSE06's gap was always wider than the measured one, mostly an edge of absorption, by 1.0 eV on average.", "Coordinates of k are in the reciprocal axes of the conventional cell.", "The remaining notes are on the crystal's structure and ground state.", "In our tests on thirteen oxides of pentavalent V, the gap in r²SCAN was from 13% narrower than the measured one to 30% wider, and more often wider."], "values": {"refractive_index_at_long_wavelengths": 2.1, "electronic_permittivity": 4.41, "refractive_index_at_589_nm": 2.17, "refractive_index_at_589_nm_by_polarisation": {"at 33° from a": 2.11, "at 42° from b": 2.19, "at 49° from b": 2.2}, "birefringence_at_long_wavelengths": 0.088, "birefringence_at_589_nm": 0.097, "abbe_number": 22, "onset_of_direct_absorption_at_1_per_μm_eV": 4.23, "onset_above_band_gap_eV": 0.08, "onset_of_direct_absorption_at_10_per_μm_eV": 4.63, "direct_absorption_at_589_nm_per_μm": 0, "efficiency_of_an_ideal_solar_cell_0.5_μm_thick_by_direct_absorption_percent": 0.0}, "structure": {"cell": {"a": 6.455, "b": 6.799, "c": 9.845, "alpha": 97.83, "beta": 101.73, "gamma": 101.36}, "sites": [["Zn", "2i", 0.1779, 0.3785, 0.3367], ["Zn", "2i", 0.2147, 0.9953, 0.7221], ["Ga", "2i", 0.3108, 0.3241, 0.9974], ["V", "2i", 0.2447, 0.8223, 0.0252], ["V", "2i", 0.3017, 0.9256, 0.3861], ["V", "2i", 0.3248, 0.5148, 0.7125], ["O", "2i", 0.0182, 0.288, 0.0039], ["O", "2i", 0.1103, 0.0661, 0.3525], ["O", "2i", 0.1527, 0.6823, 0.7245], ["O", "2i", 0.1875, 0.6837, 0.3589], ["O", "2i", 0.255, 0.3001, 0.7864], ["O", "2i", 0.284, 0.0297, 0.9401], ["O", "2i", 0.3057, 0.432, 0.5453], ["O", "2i", 0.3469, 0.922, 0.1951], ["O", "2i", 0.3759, 0.6227, 0.9884], ["O", "2i", 0.3868, 0.9918, 0.5794], ["O", "2i", 0.3931, 0.3709, 0.2111]], "relaxed_in": "r²SCAN", "starting_structure": "a calculated one from the Materials Project"}, "ground_state": {"method": "r²SCAN", "program": "dft", "energy_above_hull_meV_per_atom": 2, "magnetic_order": "none"}, "notes_on_the_results": {"notes": ["Every transition is moved up by 1.28 eV, which makes the least direct gap 4.23 eV, as in HSE06. The band gap in HSE06 is 4.15 eV, and without phonons nothing is absorbed between the two.", "The transition across r²SCAN's least direct gap, at a point near k = (0.11, −0.05, 0.35), is forbidden or nearly so: its Kane energy 2|p|²/m is under 0.01 eV. The first transition at that point whose mean Kane energy is 1 eV or more lies 1.44 eV higher.", "The polarisations' onsets lie close together: their spread, from where one reaches 1 per μm to where all do, is 0.06 eV.", "Up to 11 eV, the mean ε₂, smoothed by 0.1 eV, has a peak of 6.3 at 7.4 eV."]}, "run_times": {"this_property": ["HSE06 single point with band energies (34 atoms, 24 k-points, bands at 8 k-points): 87 s on 16 vCPUs (AMD EPYC).", "r²SCAN single point with independent-particle optics (34 atoms, 48 k-points, 264 bands, k·p interpolation between the k-points): 67 s on 16 vCPUs (AMD EPYC).", "r²SCAN single point with independent-particle optics (34 atoms, 48 k-points, 1 k-point for the optics, 81 empty bands): 31 s on 16 vCPUs (AMD EPYC).", "Together these used 49 vCPU-minutes."]}}